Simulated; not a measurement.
{"formula": "Zn2P2S6", "space_group": "C2/m", "property": "point defect", "of": {"defect": "N on S's site", "site": ["S", "8j", 0.2474, 0.3345, 0.2474]}, "method": {"name": "r²SCAN+rVV10 supercell at one k-point, searched from several starting structures in PBEsol, corrected for its size, and set against HSE06's band edges", "program": "VASP 6.6.1, with our DFT code for the band edges and the permittivity, and pydefect 0.10.1 for the correction", "known_error": "Twenty-four acceptors' levels were 0.26 eV from measured ones on average, and mostly too deep; formation energies were 0.5 eV off for Schottky and Frenkel pairs, nearly all in halides, and a like calculation of neutral oxygen vacancies was 0.8 eV off."}, "notes": ["N₂ is taken as no richer than at 1000 K and 1 bar, and all else is at 0 K.", "The remaining notes are on the crystal's structure and ground state.", "The gap in r²SCAN+rVV10 is typically 20 to 30% too narrow, by our tests."], "caution": "Some of these results are doubtful; see the notes after them.", "structure": {"cell": {"a": 5.946, "b": 10.297, "c": 6.758, "beta": 106.93}, "sites": [["Zn", "4g", 0, 0.1674, 0], ["P", "4i", 0.4434, 0, 0.8303], ["S", "4i", 0.2505, 0, 0.2462], ["S", "8j", 0.2474, 0.3345, 0.2474]], "relaxed_in": "r²SCAN+rVV10", "starting_structure": "a calculated one from the Materials Project"}, "values": {"host_band_gap_eV": 3.18, "stable_charges": [1, -1], "further_charges_may_be_stable": true, "transition_levels": [{"charges": "+1/-1", "above_valence_band_eV": 0.53, "below_conduction_band_eV": 2.65}], "formation_energy_with_fermi_level_at_valence_band_top_eV": {"+1": 2.29, "-1": 3.33}, "formation_energy_with_fermi_level_in_mid_gap_eV": 1.74, "growth_for_these_energies": {"favours_the_defect": "most", "chemical_potentials_from_elements_at_0_K_eV": {"N": -1.03, "S": -0.35}, "in_equilibrium_with": ["N₂ gas at 1000 K and 1 bar", "elemental P", "solid ZnS from the Materials Project"]}}, "ground_state": {"method": "r²SCAN+rVV10", "program": "our DFT code", "energy_above_hull_meV_per_atom": 0, "magnetic_order": "none"}, "notes_on_the_results": {"notes": ["Charges from +1 to −1 were calculated, in a supercell of 50 atoms whose images lie 10.2 Å apart. There, at one mean-value k-point, away from Γ, VASP relaxed ten defect structures with PBEsol, and then, with r²SCAN+rVV10, the best at each charge that the defect held. A relaxation stops, often at its first step in the second functional, once it is predicted to gain under 4 meV more in the first or 8 meV in the second, and that gain is counted. One that runs out of steps may have up to 50 meV left. The size correction (after Kumagai and Oba) uses a static permittivity of 5.0 to 18.0 by axis. Of two sites it is on the one that is lowest at a charge of −1, by 0.02 eV in PBEsol. Its other charges were started only there, and on another site its levels may differ.", "Aligned by the mean electrostatic potential, HSE06's valence-band top lies 0.43 eV below r²SCAN+rVV10's, and its conduction-band bottom 0.21 eV above r²SCAN+rVV10's, whose gap is 2.54 eV with the supercell's settings. Unless it is said below, a deep level stays put while those edges move, so its depth changes by that edge's shift.", "The level (+1/−1) takes more than one electron at once, but there the charge 0 lies 0.09 eV higher with its hole self-trapped (and its self-interaction taken out), so near that a negative U isn't shown.", "At a charge of −1, it has 1 P at 1.58 Å, where S had 1 P at 2.03 Å, and lies 0.4 Å off the site. At a charge of +1, it has 1 P at 1.55 Å, where S had 1 P at 2.03 Å, and lies 0.6 Å off the site, and one P atom has moved 0.7 Å away from the defect's site.", "The following capture's numbers are only for information, and aren't settled, since one of its two states is never stable. At a charge of 0 the defect can capture an electron from the conduction-band bottom, which frees 2.74 eV. The atoms then move, by 2.8 amu^½ Å in mass-weighted distance, and give 0.57 eV to phonons, so the emission peaks at 2.17 eV. Of that relaxation, 0.18 eV is the correction for the cell's size, mostly for the ions' polarisation beyond it. The motion and its forces are only those within the cell. By the forces that set off that motion, the phonons' mean energy is 48 meV, and so the Huang–Rhys factor is 12. That makes the band 0.39 eV wide at half its height in the cold, and 0.46 eV at 300 K. The two states' parabolas cross 2.1 eV up, which is the classical barrier to capture without light. Any error in HSE06's gap passes into these energies. This capture is at the level (0/−1), 0.44 eV above the valence-band top and 2.74 eV below the conduction-band bottom. That isn't among the levels above, since the state at a charge of 0 misses being stable by 0.09 eV where it comes nearest. In that state the hole traps itself. 48% of its orbital is on one N, with 13% on one S and 9% on one P, up to 4.6 Å away. The N's bond to P, of 1.58 Å, lengthens by 0.03 Å, and its 2 bonds to Zn, of 2.00 Å, lengthen by 0.06 Å.", "With the Fermi level at the valence-band top, the formation energy is 2.90 eV at a charge of 0. By these runs that charge is never stable.", "Only the nearest neighbours are listed, so longer bonds may be left out. HSE06 often makes so wide a gap too narrow, by a few tenths of an eV or, in the widest, by over 2 eV, so levels may lie further from one edge or both than is given, and one just inside the true gap may be missed. The edges' error also passes into the formation energies of charged states, and of those with a shallow or localised carrier."]}, "run_times": {"this_property": ["Our DFT code, r²SCAN single point, 2 runs (10 atoms): 4 s (48 k-points) and 12 s (192 k-points) on 4 vCPUs.", "Our DFT code, r²SCAN single point with band energies, 3 runs (10 atoms, 48 k-points): from 10 s (bands at 54 k-points) to 14 s (bands at 119 k-points) on 4 vCPUs, summing to 37 s.", "Our DFT code, HSE06 single point with band energies (10 atoms, 48 k-points, bands at 6 k-points): 75 s on 16 vCPUs (AMD EPYC).", "Our DFT code, r²SCAN single point with band energies (10 atoms, 100 k-points, bands at 4 k-points): 10 s on 4 vCPUs (AMD EPYC).", "Our DFT code, r²SCAN DFPT Γ-point phonons, permittivity and Born charges with their ground state (10 atoms, 84 k-points, further k-points of its own for the field's response): 5 s on one H100 GPU.", "pydefect, finite-size charge corrections, 21 runs: 2 to 6 s each on 4 vCPUs (AMD EPYC), summing to 86 s.", "Its runs, timed or not, include those on the perfect crystal, and any on an element, but not those behind its hull of competing phases."]}}